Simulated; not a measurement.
{"formula": "La6Si7Br3", "space_group": "Pmmn", "property": "orbital make-up of the electronic states", "method": {"name": "r²SCAN, with Löwdin's projections of the states", "program": "our DFT code", "known_error": "In our tests on 61 crystals, our DFT code and VASP agreed within 0.05 eV on a centre and 1 point on a share nine times in ten, but another choice of orbitals often changes a share by 10 to 60% of itself, and typically moves a centre by 0.1 eV, or by 0.3 for an early metal's d and 0.7 for a metal's p."}, "notes": ["Our DFT code projects the states on free atoms' orbitals, made orthogonal by Löwdin's method, and our own script averages over energy, so counts and shares are approximate.", "A shell's centre is the mean energy of the middle 80% of its filled states, over all its element's atoms, and its marks are the means around their 10% and 90% points. Its count includes its share of the bonds, so a formally empty shell has one too.", "Energies are from the Fermi level, and states are counted down to −12 eV, or −17 for La 5d, Si 3p and Br 4p. A shell may have gaps between its marks, so its centre is a mean and needn't be a level. Weight in a distant band can pull a mark far out, and the centre too.", "Densities of states are of both spins, and are converged to about 5%, except beside narrow peaks and in dips. Those at the Fermi level are averaged over about 0.1 eV, so beside a steep edge they take in its tail.", "The rest of the states lies in shells that aren't named, such as most elements' outer s, or in no orbital, as between the atoms. Most metals' empty p shells aren't projected on, so their neighbours' counts and shares take in part of that weight.", "The d shell of La is wide enough to take in part of the neighbours' states, so its weight in the filled states and at the Fermi level can be too high.", "The f shell of La is empty in the free atom, so its count is mixed in from other states, and its weight in the filled states and at the Fermi level depends much on the projection.", "These states are calculated without spin–orbit coupling, which would split Br 4p."], "values": {"filled_shells": {"La 5d": {"electrons_per_atom": 2.1, "centre_eV": -2.76, "lower_mark_eV": null, "upper_mark_eV": -0.4}, "La 4f": {"electrons_per_atom": 0.2, "centre_eV": -2.12, "lower_mark_eV": -5.7, "upper_mark_eV": -0.2}, "Si 3p": {"electrons_per_atom": 2.8, "centre_eV": -3.01, "lower_mark_eV": -7.2, "upper_mark_eV": -1.3}, "Br 4p": {"electrons_per_atom": 5.3, "centre_eV": -5.09, "lower_mark_eV": -5.8, "upper_mark_eV": -4.2}}, "states_at_the_fermi_level_per_eV_per_atom": 0.25, "mean_states_per_eV_per_atom_in_ranges_from_the_fermi_level": {"−1.5 to 0 eV": 0.31, "−0.3 to 0 eV": 0.39, "0 to 0.3 eV": 0.23, "0 to 1.5 eV": 0.64}, "shares_at_the_fermi_level_percent": {"La 5d": 53, "Si 3p": 24, "La 4f": 10, "Br 4p": 1, "the rest": 11}, "states_at_the_fermi_level_per_eV_per_atom_of_its_element": {"La 5d": 0.36, "La 4f": 0.066, "Si 3p": 0.14, "Br 4p": 0.016}}, "structure": {"origin_choice": 2, "cell": {"a": 4.154, "b": 16.99, "c": 11.913}, "sites": [["La", "2a", 0.25, 0.25, 0.1568], ["La", "2b", 0.25, 0.75, 0.1416], ["La", "4e", 0.25, 0.5056, 0.1434], ["La", "4e", 0.25, 0.631, 0.4341], ["Si", "2a", 0.25, 0.25, 0.6544], ["Si", "4e", 0.25, 0.1263, 0.7556], ["Si", "4e", 0.25, 0.1255, 0.9582], ["Si", "4e", 0.25, 0.6269, 0.9356], ["Br", "2b", 0.25, 0.75, 0.6382], ["Br", "4e", 0.25, 0.0578, 0.3928]], "relaxed_in": "r²SCAN", "starting_structure": "a calculated one from the Materials Project"}, "ground_state": {"method": "r²SCAN", "program": "our DFT code", "energy_above_hull_meV_per_atom": 0, "magnetic_order": "none"}, "notes_on_the_results": {"notes": ["Part of La 5d lies far down, among the s bands, which pull its lower mark down to −7.6 eV, so that isn't given as a value.", "Within 1.5 eV of the Fermi level the density of states, per eV and atom and averaged over about 0.1 eV, is highest (1.55) at the upper end of that range. Within 1.5 eV of the Fermi level it is lowest (0.13) at −0.85 eV."]}, "run_times": {"this_property": ["Our DFT code, r²SCAN single point with density of states (32 atoms, 81 k-points, 384-point k-mesh for the density of states): 3.0 min on 16 vCPUs (AMD EPYC)."]}}